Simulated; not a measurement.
{"formula": "WRu3", "space_group": "P-6m2", "property": "electron–phonon coupling and superconductivity", "method": {"name": "Harmonic phonons and their coupling to the electrons by linear response in r²SCAN, without spin–orbit coupling, and then the isotropic Eliashberg equations, with an assumed μ* of 0.13, the conventional value (arXiv:cond-mat/9604124), which we take at the phonons' root mean square energy", "program": "dft", "known_error": "In our tests on 39 superconductors it gave 0.3 to 5.5 times the measured transition temperature, and typically 1.3 times, on 20 its λ was typically 1.5 times the value inferred from experiment, and a few metals that hardly superconduct, or don't, got transitions of up to 12 K."}, "notes": ["The mesh of phonons stands for a supercell 14 Å wide. The electrons' smearing of 0.4 eV, with which the phonons were calculated, can hide a weak charge-density wave.", "Spin–orbit coupling is left out, which may matter with W.", "Our own script gets the gap at 0 K, which is Δ and not 2Δ, from the isotropic transition by Mitrović's fit, the coherence length from that gap, and the penetration depth from λ and the plasma energy, as means over directions for a crystal without defects."], "caution": "The crystal's structure or ground state is in some doubt; see the notes after the results.", "structure": {"cell": {"a": 2.737, "c": 8.707}, "sites": [["W", "1a", 0, 0, 0], ["Ru", "1b", 0, 0, 0.5], ["Ru", "2h", "1/3", "2/3", 0.2563]], "relaxed_in": "r²SCAN", "starting_structure": "an ordered model of a disordered alloy, made by putting other elements into a structure from the Materials Project or the Crystallography Open Database and relaxing it with the learned potential PET-OMat"}, "values": {"electron_phonon_coupling_lambda": 0.82, "lambda_by_the_element_that_moves": {"W": 0.26, "Ru": 0.56}, "three_lowest_branches_share_of_lambda_percent": 38, "most_strongly_coupled_share_of_the_zone_that_gives_half_of_lambda_percent": 43, "superconducting_temperature_K": 8.0, "superconducting_temperature_at_other_mu_star_K": {"0.10": 10, "0.16": 6.1}, "superconducting_temperature_anisotropic_K": 8.2, "superconducting_temperature_by_mcmillans_formula_K": 8.3, "superconducting_temperature_by_allen_and_dynes_formula_K": 8.6, "superconducting_gap_meV": 1.3, "gap_spread_percent": 29, "london_penetration_depth_nm": 38, "coherence_length_nm": 47, "sommerfeld_coefficient_with_phonon_enhancement_mJ_per_K2_per_mol_of_formula_units": 17, "states_of_both_spins_at_fermi_level_per_eV_per_atom": 1.01, "plasma_energy_eV": 7.0, "root_mean_square_fermi_speed_1e6_m_per_s": 0.51, "coupling_weighted_logarithmic_mean_phonon_energy_meV": 18, "coupling_weighted_root_mean_square_phonon_energy_meV": 20, "lambda_times_mean_square_phonon_energy_meV2": 320, "phonon_energy_below_which_half_of_lambda_lies_meV": 19, "highest_phonon_energy_meV": 30}, "ground_state": {"method": "r²SCAN", "program": "dft", "energy_above_hull_meV_per_atom": 131, "magnetic_order": "none"}, "notes_on_the_results": {"notes": ["The anisotropic transition temperature is from equations that let the gap vary over the Fermi surface, and follow the density of states away from the Fermi level. At a quarter of that temperature, the middle 90% of the states at the Fermi level have gaps of 1.07 to 1.45 meV, a spread of 29% of their mean.", "With an eighth of the points on the mesh for the Fermi surface, λ comes out 3% lower, and the transition 0.7 K lower. The full mesh's density of states is within 3% of the converged one. The phonons' own mesh wasn't refined. The phonons were calculated directly at only some of the wavevectors that would double the primitive cell, so an instability there could be missed. They are only interpolated at q = (0.5, 0, 0) and q = (0.5, 0, 0.5) in the reciprocal axes of the cell that is given.", "The remaining notes are on the crystal's structure and ground state.", "The crystal lies 131 meV per atom above another structure of this formula, one from the Materials Project in space group P6_3/mmc."]}, "run_times": {"this_property": ["r²SCAN single point (4 atoms, 243 k-points): 4 s on 4 vCPUs (AMD EPYC).", "r²SCAN relaxation (4 atoms, 980 k-points, 4 steps): 9 s on 4 vCPUs (AMD EPYC).", "r²SCAN relaxation (4 atoms, 4,608 k-points, 3 steps): 8 s on 16 vCPUs (AMD EPYC).", "r²SCAN DFPT electron–phonon coupling with its ground state, Boltzmann resistivity and Eliashberg equations (4 atoms, 400 k-points, 50-point q-mesh, 10,800-point fine k- and q-mesh): 36 min on 16 vCPUs (AMD EPYC).", "Together these used 9.7 vCPU-hours."]}}